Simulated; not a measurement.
{"formula": "Sc0.75Y0.25VO4", "space_group": "I4_1/amd", "property": "random alloy", "of": {"alloy": "Sc1-xYxVO4", "x": 0.25}, "method": {"name": "r²SCAN on a special quasirandom cell of 96 atoms, at 0 K and without the entropy of mixing; the gap is HSE06's without spin–orbit coupling, self-consistent on one k-point, plus what a dense mesh adds in the end members, and with degenerate band edges averaged", "program": "The DFT code, and icet 4.0 for the arrangement"}, "notes": ["A point with no name holds a band edge of an end member, and in the alloy may lie on a valley's slope.", "In our tests two codes' mixing energies differed by up to 1.3 meV per atom, which here would be 0.04 eV in the interaction parameter.", "The cell holds only 4 Y atoms, so it is a rough stand-in for a random alloy, above all for the bowing.", "The distances are means over each shared site's 8 nearest atoms.", "The formation energy is relative to hcp Sc (ferromagnetic in r²SCAN, unlike the real metal; the moments lower that metal by about 40 meV per Sc atom), hcp Y (ferromagnetic in r²SCAN, unlike the real metal; the moments lower that metal by about 40 meV per Y atom), bcc V and O₂ molecules.", "Coordinates of k are in the reciprocal axes of the conventional cell."], "caution": "Some of these results are doubtful; see the notes after them.", "values": {"band_gap_eV": 4.22, "band_gap_with_spin_orbit_eV": 4.22, "gap_type": null, "valence_top_at": "Γ", "conduction_bottom_at": "Γ", "gaps_to_the_conduction_edge_at_other_points_eV": {"near k = (0, 0, 0.19)": 4.38}, "bowing_at_this_x_eV": 0.16, "end_members_gaps_in_this_structure_eV": {"ScVO4": 4.16, "YVO4": 4.49}, "mixing_energy_meV_per_atom": 5.8, "interaction_parameter_eV_per_shared_site": 0.186, "formation_energy_eV_per_atom": -3.171, "density_g_per_cm3": 3.9, "volume_Å3_per_atom": 12.11, "volume_above_vegards_law_percent": 0.1, "mean_nearest_neighbour_distances_Å": {"Sc–O": 2.26, "Y–O": 2.35}}, "structure": {"origin_choice": 2, "cell": {"a": 6.87, "c": 6.16}, "sites": [[{"Sc": 0.75, "Y": 0.25}, "4a", 0, 0.75, 0.125], ["V", "4b", 0, 0.25, 0.375], ["O", "16h", 0, 0.0594, 0.1983]], "relaxed_in": "r²SCAN", "starting_structure": "one between the relaxed ScVO4 and YVO4, both begun in the structure of ScVO4, which is a measured one from the Crystallography Open Database"}, "ground_state": {"method": "r²SCAN", "program": "dft", "energy_above_hull_meV_per_atom": 6}, "notes_on_the_results": {"notes": ["The direct and indirect gaps are too close to tell which is the smaller.", "The structure is the supercell's average, in ScVO4's symmetry, and the atoms lie up to 0.13 Å from its sites. A learned potential took the relaxation's first steps, and DFT finished it."], "on_the_method": {"known_error": "In our tests on 35 oxides of early transition metals to which it gave over 4 eV, HSE06's gap was always wider than the measured one, mostly an edge of absorption, by 1.0 eV on average."}}, "run_times": {"this_property": ["r²SCAN single point, 3 runs (12 atoms): from 6 s (4×4×4 k-mesh, spin-polarised) to 9 s (256 k-points) on 4 vCPUs, summing to 21 s.", "r²SCAN relaxation (12 atoms, 4×4×4 k-mesh, 6 steps): 10 s on 4 vCPUs (Intel Xeon Platinum 8259CL).", "r²SCAN single point with band energies, 2 runs (12 atoms, 4×4×4 k-mesh): 7 s (bands at 50 k-points) and 10 s (bands at 3 k-points) on 4 vCPUs.", "The learned potential PET-OMat, first guess at the structure, which DFT may not use (12 atoms): 8 s on 4 vCPUs (AMD EPYC).", "r²SCAN single point, 3 runs (12 atoms): from 5 s (4×4×4 k-mesh) to 10 s (4×4×4 k-mesh, spin-polarised) on 4 vCPUs (AMD EPYC), summing to 22 s.", "r²SCAN relaxation (12 atoms, 4×4×4 k-mesh, 6 steps): 11 s on 4 vCPUs (AMD EPYC).", "r²SCAN relaxation (96 atoms, 2×2×2 k-mesh, 5 steps): 52 s on 16 vCPUs (AMD EPYC).", "r²SCAN single point with band energies, 5 runs (12 atoms): from 3 s (2×2×2 k-mesh, bands at 2 k-points) to 7 s (4×4×4 k-mesh, bands at 60 k-points) on 4 vCPUs (AMD EPYC), summing to 25 s.", "r²SCAN single point with band energies (96 atoms, 1 k-point, bands at 5 k-points): 22 s on 16 vCPUs (AMD EPYC).", "The learned potential PET-MAD, relaxations of the shaken end members, with the choice of their supercell (96 atoms): 64 s on 4 vCPUs (AMD EPYC).", "HSE06 single point with band energies, 4 runs (12 atoms, bands at 2 k-points): from 9 s (32 k-points) to 14 s (2×2×2 k-mesh) on 16 vCPUs (AMD EPYC), summing to 46 s.", "icet and the learned potential PET-MAD, search for a special quasirandom structure, and its relaxation to start DFT from (96 atoms): 74 s on 4 vCPUs (AMD EPYC).", "r²SCAN+SOC single point with band energies, 2 runs (12 atoms, 2×2×2 k-mesh, bands at 2 k-points): 5 to 6 s each on 4 vCPUs (AMD EPYC).", "HSE06 single point with unfolded bands (96 atoms, 1 k-point, bands at 2 k-points): 10 min on 16 vCPUs (AMD EPYC).", "Together these used 3.6 vCPU-hours.", "Its runs, timed or not, include those on its pure end members."]}}